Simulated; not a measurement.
{"material": "Pd₃Pb on GaN(000-1)", "family": "contacts to nitride semiconductors", "design": {"semiconductor": "GaN", "face": "(000-1)", "contact": "Pd3Pb"}, "name": "Pd₃Pb on GaN(000-1)", "semiconductor": "GaN", "semiconductor_face": "(000-1)", "contact": "Pd3Pb", "contact_structure": "relaxed from COD 1538795", "contact_space_group": "Pm-3m", "spin": "none, so any magnetic order is left out", "terminating_element": null, "segregated_element": null, "method": "Periodic cells of alternating semiconductor and contact, each with two interfaces and its own orientation of the contact, which takes the strain. The learned potential PET-MAD chose each cell's endings and arrangement. Our DFT code then relaxed all but the semiconductor's middle in r²SCAN (PAW, 480 eV). A barrier joins r²SCAN's Fermi level to the bulk's HSE06 band edges through the electrostatic potential in that middle, with spin–orbit coupling in the valence edge. It is the named face's, and the interface energy is the mean of that face's and the opposite one's. The interface energy is against the bulk semiconductor and the strained contact, whose strain energy is the learned potential's, at the chemical potentials given, which are in the middle of any range that is left free, and against the pure element for any added atoms. That with no reservoir has each cell at the potentials that favour it least, of those that the two crystals allow. A relaxation has settled once its forces are under 0.12 eV/Å and the next step promises under 0.03 eV, or once they are under 0.35 eV/Å and two steps have gained under 0.03 eV.", "check_against_measurements": {"summary": "This method failed its comparison with measurements on such contacts. Against published electron barriers of 13 contacts on GaN and AlN, it was 1.16 eV off (root mean square), though studies of n-type and p-type layers differ by more than that among themselves. Within one study, the difference between two contacts was 1.00 eV off, which is worse than the 0.42 eV of predicting none. AlGaN₂, BN, most compounds and interface energies are unchecked. That comparison came before the search was made to favour stoichiometric faces, and a rerun of most of its cases was still worse than predicting none. The calculated gaps of GaN and AlN are 3.15 and 5.61 eV, against a measured 3.43 (Liu et al., MRS Proceedings) and 6.02 (Physical Review B 82, 075208, 2010). So these values are this method's, and aren't known to be a real contact's.", "properties": {}}, "notes": ["on this polar face the barrier is rough, as the potential's slope in the semiconductor's middle is followed in a straight line to the face", "every interface is clean and at 0 K; the search lets the outer 3 to 4 Å of each crystal mix, which for a reactive metal can take up most or all of the contact, as that may be only 11 Å thick", "the search is short and can miss the lowest arrangement, and the barriers have no image lowering or band bending", "the k-mesh is shifted to leave out the zone's centre, so states at a band's very edge aren't sampled; a negative barrier means that the Fermi level lies in the band, and its size is rough", "VASP supplied the band edges' small steps from the k-mesh to the true extrema, and the spin–orbit shift", "in choosing the cells, any more or less N than a stoichiometric face has was priced at whichever end of the semiconductor's range of chemical potentials favours it least", "the search could add or remove outer atoms, so the element that meets the contact needn't be the one that usually ends this face"], "caution": "Some of these results are doubtful; see the notes after them.", "electron_barrier_eV": 1.66, "hole_barrier_eV": 1.49, "hse06_band_gap_eV": 3.15, "interface_energy_J_per_m2": 0.53, "interface_energy_with_no_reservoir_J_per_m2": 1.38, "values_are": "means over the cells", "cells_without_a_result": 0, "barrier_standard_error_eV": 0.27, "barrier_standard_error_is": "from the 0.27 eV by which such a contact's cells usually scatter", "chemical_potentials_against_the_elements_eV": {"Ga": -0.65, "N": -0.65, "Pd": -0.22, "Pb": -0.65}, "cells": [{"contact_face": "(111)", "contact_strains_percent": [-4.1, -4.1], "area_angstrom2": 26.4, "formula": "Ga27N24Pb5Pd19", "electron_barrier_eV": 1.66, "hole_barrier_eV": 1.49, "interface_energy_J_per_m2": 0.53, "rough_electron_barrier_at_the_opposite_face_eV": 1.28, "k_mesh": [6, 6, 1], "largest_force_eV_per_angstrom": 0.116, "relaxation_settled": true, "thickest_mixed_layer_angstrom": 2.3, "contact_atoms": 24, "contact_atoms_over_3.6_angstrom_from_the_semiconductors": 13, "structure_from_the_learned_potential": {"lattice_angstrom": [[4.783, 2.761, 0.0], [-4.783, 2.761, 0.0], [1.538, -1.128, 37.55]], "species": ["Pd", "Pd", "Pd", "Pb", "Pb", "Pd", "Pd", "Pd", "Ga", "Ga", "Ga", "N", "N", "N", "Ga", "Ga", "Ga", "N", "N", "N", "Ga", "Ga", "Ga", "N", "N", "N", "Ga", "Ga", "Ga", "N", "N", "N", "Ga", "Ga", "Ga", "N", "N", "N", "Ga", "Ga", "Ga", "N", "N", "N", "Ga", "Ga", "Ga", "N", "N", "N", "Ga", "Ga", "Ga", "N", "N", "N", "Ga", "Ga", "Pd", "Pd", "Pd", "Pd", "Ga", "Pd", "Pd", "Pd", "Pb", "Pd", "Pb", "Pd", "Pd", "Pd", "Pb", "Pd", "Pd"], "cartesian_positions_angstrom": [[1.619, 3.69, -15.755], [-0.751, 2.292, -15.752], [-0.777, 5.042, -15.749], [-3.158, 3.673, -15.67], [3.216, 3.677, -13.39], [-1.546, 3.618, -13.111], [0.866, 2.345, -13.115], [0.766, 5.072, -13.102], [-1.601, 2.799, -10.714], [1.564, 2.731, -10.715], [-4.74, 2.741, -10.708], [3.19, 3.677, -10.132], [0.001, 3.676, -10.03], [1.596, 0.917, -10.013], [-1.594, 0.917, -8.126], [0.001, 3.678, -8.073], [1.595, 0.916, -8.065], [-0.01, 0.0, -7.467], [-1.592, 2.748, -7.466], [1.602, 2.762, -7.466], [-1.593, 2.755, -5.504], [-0.004, 0.001, -5.505], [1.599, 2.763, -5.504], [-3.188, 3.68, -4.879], [3.189, 3.68, -4.871], [-0.0, 3.68, -4.878], [-3.188, 3.682, -2.917], [3.188, 3.682, -2.917], [0.0, 3.682, -2.917], [-1.594, 2.761, -2.277], [0.0, 0.0, -2.277], [1.594, 2.761, -2.277], [-1.594, 2.761, -0.32], [0.0, 0.0, -0.32], [1.594, 2.761, -0.32], [-3.188, 3.682, 0.32], [3.188, 3.682, 0.32], [0.0, 3.682, 0.32], [-3.188, 3.682, 2.277], [3.188, 3.682, 2.277], [0.0, 3.682, 2.277], [-1.594, 2.761, 2.917], [0.0, 0.0, 2.917], [1.594, 2.761, 2.917], [-1.597, 2.767, 4.862], [0.003, 0.005, 4.864], [1.596, 2.762, 4.873], [-3.189, 3.678, 5.52], [3.195, 3.69, 5.501], [-0.007, 3.688, 5.5], [3.172, 3.671, 7.448], [0.015, 3.665, 7.446], [1.595, 0.946, 7.48], [1.593, 2.768, 8.039], [-0.005, 5.52, 8.098], [-1.591, 2.762, 8.111], [0.003, 5.339, 10.006], [-1.615, 2.601, 10.028], [1.637, 3.239, 10.154], [-0.788, 3.988, 11.938], [-0.822, 1.194, 11.942], [-3.223, 2.638, 12.01], [1.566, 2.501, 12.433], [3.167, 2.557, 14.418], [0.777, 3.937, 14.422], [0.771, 1.18, 14.448], [-1.613, 2.559, 14.439], [-0.023, 2.549, 16.891], [-0.023, 5.308, 16.934], [2.369, 3.929, 16.887], [-2.413, 3.929, 16.892], [-3.207, 2.545, 19.36], [1.57, 2.546, 19.334], [-0.824, 3.925, 19.362], [-0.822, 1.171, 19.362]]}, "structure_relaxed_in_r2scan": {"lattice_angstrom": [[4.783, 2.761, 0.0], [-4.783, 2.761, 0.0], [1.527, -1.124, 37.528]], "species": ["Pd", "Pd", "Pd", "Pb", "Pb", "Pd", "Pd", "Pd", "Ga", "Ga", "Ga", "N", "N", "N", "Ga", "Ga", "Ga", "N", "N", "N", "Ga", "Ga", "Ga", "N", "N", "N", "Ga", "Ga", "Ga", "N", "N", "N", "Ga", "Ga", "Ga", "N", "N", "N", "Ga", "Ga", "Ga", "N", "N", "N", "Ga", "Ga", "Ga", "N", "N", "N", "Ga", "Ga", "Ga", "N", "N", "N", "Ga", "Ga", "Pd", "Pd", "Pd", "Pd", "Ga", "Pd", "Pd", "Pd", "Pb", "Pd", "Pb", "Pd", "Pd", "Pd", "Pb", "Pd", "Pd"], "cartesian_positions_angstrom": [[1.624, 3.686, -15.763], [-0.743, 2.293, -15.756], [-0.764, 5.042, -15.746], [-3.146, 3.673, -15.68], [3.208, 3.679, -13.408], [-1.549, 3.615, -13.114], [0.86, 2.347, -13.126], [0.756, 5.074, -13.115], [-1.604, 2.808, -10.732], [1.554, 2.727, -10.734], [-4.735, 2.74, -10.732], [3.188, 3.678, -10.139], [-0.001, 3.678, -10.022], [1.593, 0.918, -10.0], [-1.594, 0.918, -8.144], [-0.001, 3.679, -8.081], [1.594, 0.919, -8.071], [-0.012, 0.002, -7.459], [-1.593, 2.746, -7.459], [1.604, 2.768, -7.459], [-1.594, 2.754, -5.507], [-0.006, 0.001, -5.507], [1.599, 2.764, -5.507], [-3.189, 3.68, -4.874], [3.188, 3.681, -4.863], [-0.0, 3.68, -4.872], [-3.188, 3.682, -2.917], [3.188, 3.682, -2.917], [0.0, 3.682, -2.917], [-1.594, 2.761, -2.277], [0.0, 0.0, -2.277], [1.594, 2.761, -2.277], [-1.594, 2.761, -0.32], [0.0, 0.0, -0.32], [1.594, 2.761, -0.32], [-3.188, 3.682, 0.32], [3.188, 3.682, 0.32], [0.0, 3.682, 0.32], [-3.188, 3.682, 2.277], [3.188, 3.682, 2.277], [0.0, 3.682, 2.277], [-1.594, 2.761, 2.917], [0.0, 0.0, 2.917], [1.594, 2.761, 2.917], [-1.597, 2.768, 4.87], [0.004, 0.007, 4.874], [1.595, 2.764, 4.882], [-3.186, 3.681, 5.519], [3.196, 3.692, 5.498], [-0.008, 3.689, 5.497], [3.172, 3.679, 7.456], [0.016, 3.671, 7.454], [1.599, 0.95, 7.49], [1.595, 2.777, 8.037], [-0.005, 5.528, 8.092], [-1.586, 2.767, 8.121], [-0.004, 5.33, 10.001], [-1.61, 2.586, 10.044], [1.625, 3.232, 10.162], [-0.771, 3.97, 11.931], [-0.827, 1.167, 11.94], [-3.228, 2.64, 11.998], [1.58, 2.473, 12.443], [3.167, 2.551, 14.44], [0.779, 3.937, 14.417], [0.767, 1.174, 14.462], [-1.613, 2.555, 14.418], [-0.024, 2.549, 16.88], [-0.019, 5.305, 16.923], [2.373, 3.93, 16.878], [-2.412, 3.925, 16.892], [-3.211, 2.545, 19.357], [1.562, 2.549, 19.302], [-0.83, 3.927, 19.351], [-0.826, 1.173, 19.345]]}}], "notes_on_the_results": {"notes": ["in its cell the two crystals have mixed, so the interface isn't abrupt: the barrier there is that of the mixed layer found, and not of the contact's own crystal and face, and the interface energy includes the heat of that reaction, as far as this thin cell and short search let it go", "the search could add or remove atoms at the chemical potentials given, as if from a reservoir, and the interface energy includes what that gained; had the two crystals been their only source, with pure elements left over, the same cells would give 1.38 J/m², or less if those elements reacted in turn"]}, "run_times": ["structure search with the learned potential PET-MAD (75 atoms): 263 s on 16 vCPUs (Intel Xeon).", "r²SCAN relaxation in our DFT code (75 atoms): 125 s on 16 vCPUs (Intel Xeon).", "r²SCAN single point in our DFT code (75 atoms): 278 s on 16 vCPUs (AMD EPYC)."]}